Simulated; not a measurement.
{"material": "amorphous Al₂O₃ on InSb", "family": "amorphous insulators on silicon, germanium and other cubic channels", "design": {"channel": "InSb", "host": "Al", "guest": null, "share": 0.2, "nitrogen": 0}, "what": "one periodic stack of amorphous Al₂O₃ and InSb(001), with two interfaces", "formula": "Al86In48O141Sb40", "method": "A stack is periodic, with two abrupt interfaces on InSb(001), and has no native oxide, interlayer, hydrogen or fixed charge. Both of the channel's faces end in In. The insulator has just enough extra anions to take the electrons of the faces' cut bonds. The insulator was melted and quenched between the faces by the learned potential PET-MAD, with every mass set to 25 u, under restraints that keep the channel whole, its back bonds free of anions, the anions apart and the film unpolarised. Then r²SCAN relaxed it for up to about eight steps at one k-point, with the channel's inner planes held, and lined up the two sides by the potentials at their atoms. The insulator's edges are medians over 6 cells of the glass alone, which PET-MAD quenched and r²SCAN relaxed. They are from PBE0 with 1/ε∞ of exact exchange, in one snapshot of PET-MAD's zero-point and 300 K vibrations. The channel's edges are HSE06's at r²SCAN's lattice, with the valence edge raised as spin–orbit coupling raises r²SCAN's. The code is our DFT code, but for the channel's lattice and spin–orbit shift and the glass's ε∞, which are VASP's.", "check_against_measurements": {"summary": "This method failed its check, against internal photoemission from one group on 12 channels and photoemission from seven groups on silicon. Between channels, a change in the insulator's conduction edge over the channel's valence edge was 0.68 eV off (root mean square), where 0.5 was allowed and predicting no change gives 0.70. A change of insulator was 0.69 eV off for electrons, against 0.64, and 0.87 for holes, against 0.92. Without silica, both were about twice as far off as predicting no change. Against internal photoemission, the conduction edges of insulators other than silica lay 0.5 eV too low on silicon, on average, and 0.5 eV too high on germanium. Barriers for holes were 0.7 eV too high on average, and Al₂O₃'s and HfO₂'s on silicon 0.9 to 2.3 eV too high. Nine of the alloy channels weren't compared, SiGe among them. The channel's gap, which the barrier for electrons subtracts, is unchecked, as are the density, the permittivity and the bonds.", "properties": {}}, "caveats": ["The potential feels no long-range field, and it sets where the ions near the interface end up, and so the interface's dipole. Melting eight pairs again in r²SCAN moved their mean barriers by up to 0.7 eV, and the standard errors leave that out.", "A stack has a gap if r²SCAN gives it over 0.3 eV at its one k-point. The others are averaged in, and the mean is unsound if they are the majority.", "By our own rule, a cell is partly crystallised if its cations' strongest Bragg peak is over half a perfect crystal's. Glassy ones have 0.15 to 0.4 of it, and some lie between.", "The hybrid's gaps of these glasses can miss those of real films by about 2 eV either way. Silica's is 9.9 eV against a measured 8.9 (Afanas'ev and Stesmans, 2000)."], "caution": "Some of these results are doubtful; see the notes after them.", "against_photoemission": "In this design's mean, the insulator's conduction edge over the channel's valence edge is 0.39 eV above one group's measured value, and the barrier for holes is 0.81 eV above what follows from that group's gap of the insulator.", "this_stack": {"electron_barrier_ev": 3.786, "hole_barrier_ev": 3.447, "r2scan_gap_at_one_k_point_ev": 1.061}, "mean_of_all_stacks": {"electron_barrier_ev": 3.418, "hole_barrier_ev": 3.815, "percent_with_a_gap": 100.0}, "partly_crystallised": false, "strongest_bragg_peak_of_the_cations": 0.17, "mean_atom_of_the_channel_faces": {"bonds_to_insulator_anions": 2.312, "bonds_to_insulator_cations": 0.812, "bonds_along_the_face": 0.0, "share_with_under_four_bonds": 0.062}, "largest_force_left_ev_angstrom": 0.081, "quench_ps": 14.4, "structure_from_learned_potential": {"lattice_angstrom": [[13.113, 0.0, 0.0], [0.0, 13.113, 0.0], [0.0, 0.0, 33.486]], "sites_fractional": [["In", 0.9702, 0.9762, 0.4928], ["In", 0.3165, 0.2796, 0.4964], ["In", 0.9914, 0.4836, 0.4801], ["In", 0.2356, 0.748, 0.4999], ["In", 0.4852, 0.9927, 0.4903], ["In", 0.8043, 0.2551, 0.4911], ["In", 0.5106, 0.4983, 0.4612], ["In", 0.7501, 0.7534, 0.4922], ["Sb", 0.1444, 0.3648, 0.4454], ["Sb", 0.3653, 0.1216, 0.4405], ["Sb", 0.1155, 0.8638, 0.4452], ["Sb", 0.3597, 0.6365, 0.4405], ["Sb", 0.6477, 0.3556, 0.4354], ["Sb", 0.8905, 0.1206, 0.4363], ["Sb", 0.6203, 0.8723, 0.4421], ["Sb", 0.867, 0.6249, 0.4393], ["In", 0.0113, 0.2566, 0.3916], ["In", 0.2401, 0.9906, 0.3933], ["In", 0.9965, 0.7469, 0.3917], ["In", 0.2458, 0.498, 0.3917], ["In", 0.4985, 0.2446, 0.3916], ["In", 0.7485, 0.9994, 0.3927], ["In", 0.4974, 0.751, 0.3915], ["In", 0.7508, 0.4993, 0.3893], ["Sb", 0.125, 0.125, 0.3426], ["Sb", 0.375, 0.375, 0.3426], ["Sb", 0.125, 0.625, 0.3426], ["Sb", 0.375, 0.875, 0.3426], ["Sb", 0.625, 0.125, 0.3426], ["Sb", 0.875, 0.375, 0.3426], ["Sb", 0.625, 0.625, 0.3426], ["Sb", 0.875, 0.875, 0.3426], ["In", 0.0, 0.0, 0.2937], ["In", 0.25, 0.25, 0.2937], ["In", 0.0, 0.5, 0.2937], ["In", 0.25, 0.75, 0.2937], ["In", 0.5, 0.0, 0.2937], ["In", 0.75, 0.25, 0.2937], ["In", 0.5, 0.5, 0.2937], ["In", 0.75, 0.75, 0.2937], ["Sb", 0.125, 0.375, 0.2448], ["Sb", 0.375, 0.125, 0.2448], ["Sb", 0.125, 0.875, 0.2448], ["Sb", 0.375, 0.625, 0.2448], ["Sb", 0.625, 0.375, 0.2448], ["Sb", 0.875, 0.125, 0.2448], ["Sb", 0.625, 0.875, 0.2448], ["Sb", 0.875, 0.625, 0.2448], ["In", 0.0, 0.25, 0.1958], ["In", 0.25, 0.0, 0.1958], ["In", 0.0, 0.75, 0.1958], ["In", 0.25, 0.5, 0.1958], ["In", 0.5, 0.25, 0.1958], ["In", 0.75, 0.0, 0.1958], ["In", 0.5, 0.75, 0.1958], ["In", 0.75, 0.5, 0.1958], ["Sb", 0.125, 0.125, 0.1468], ["Sb", 0.375, 0.375, 0.1468], ["Sb", 0.125, 0.625, 0.1468], ["Sb", 0.375, 0.875, 0.1468], ["Sb", 0.625, 0.125, 0.1468], ["Sb", 0.875, 0.375, 0.1468], ["Sb", 0.625, 0.625, 0.1468], ["Sb", 0.875, 0.875, 0.1468], ["In", 0.9993, 0.9991, 0.0973], ["In", 0.266, 0.2353, 0.1018], ["In", 0.0018, 0.5021, 0.099], ["In", 0.2607, 0.7409, 0.0977], ["In", 0.5068, 0.9926, 0.0974], ["In", 0.759, 0.2413, 0.0989], ["In", 0.5026, 0.4985, 0.0975], ["In", 0.744, 0.7603, 0.0983], ["Sb", 0.1444, 0.371, 0.0602], ["Sb", 0.3831, 0.1185, 0.0484], ["Sb", 0.1361, 0.8746, 0.0511], ["Sb", 0.3954, 0.6307, 0.0455], ["Sb", 0.6413, 0.3769, 0.0525], ["Sb", 0.8751, 0.1204, 0.0463], ["Sb", 0.6306, 0.8808, 0.0429], ["Sb", 0.8931, 0.653, 0.0538], ["In", 0.0357, 0.2365, 0.0117], ["In", 0.2421, 0.0082, 0.9991], ["In", 0.0126, 0.7693, 0.9952], ["In", 0.2728, 0.4815, 0.0087], ["In", 0.5244, 0.2419, 0.0068], ["In", 0.7292, 0.027, 0.9879], ["In", 0.5495, 0.7237, 0.9918], ["In", 0.7735, 0.517, 0.0131], ["Al", 0.8495, 0.8702, 0.5538], ["O", 0.364, 0.4729, 0.9534], ["Al", 0.2084, 0.311, 0.8671], ["Al", 0.5481, 0.6021, 0.5576], ["O", 0.1315, 0.1277, 0.9833], ["O", 0.8556, 0.0183, 0.797], ["Al", 0.7872, 0.2227, 0.6987], ["O", 0.9791, 0.2268, 0.9117], ["O", 0.9141, 0.8409, 0.8148], ["Al", 0.0219, 0.7917, 0.698], ["O", 0.8298, 0.8958, 0.5003], ["O", 0.6489, 0.0586, 0.7503], ["O", 0.1967, 0.5154, 0.6851], ["Al", 0.0361, 0.3925, 0.7741], ["O", 0.1706, 0.632, 0.7587], ["Al", 0.8124, 0.4084, 0.8259], ["O", 0.1971, 0.1786, 0.8467], ["Al", 0.4781, 0.016, 0.5776], ["O", 0.269, 0.9694, 0.6784], ["Al", 0.522, 0.5653, 0.8564], ["Al", 0.8489, 0.1979, 0.9201], ["Al", 0.7642, 0.1085, 0.5584], ["O", 0.1266, 0.0409, 0.9037], ["Al", 0.2486, 0.0327, 0.6324], ["O", 0.5946, 0.3205, 0.5624], ["Al", 0.0844, 0.6024, 0.5735], ["O", 0.1318, 0.0644, 0.5398], ["O", 0.0509, 0.2576, 0.7606], ["Al", 0.8983, 0.4431, 0.5566], ["Al", 0.2704, 0.7201, 0.7446], ["O", 0.8723, 0.3953, 0.5078], ["O", 0.1159, 0.9509, 0.8288], ["Al", 0.702, 0.2011, 0.8445], ["Al", 0.4526, 0.5638, 0.7606], ["O", 0.3842, 0.688, 0.7707], ["O", 0.7827, 0.9069, 0.946], ["O", 0.2892, 0.7075, 0.6936], ["O", 0.7593, 0.4702, 0.7792], ["O", 0.8871, 0.4885, 0.97], ["O", 0.1645, 0.9494, 0.6045], ["O", 0.7275, 0.1168, 0.6778], ["Al", 0.566, 0.2155, 0.5311], ["O", 0.5964, 0.4208, 0.9309], ["O", 0.7894, 0.6726, 0.8137], ["O", 0.4965, 0.9086, 0.5454], ["O", 0.8972, 0.3267, 0.5841], ["Al", 0.3058, 0.6576, 0.5927], ["Al", 0.5515, 0.3086, 0.6904], ["O", 0.2749, 0.1807, 0.7704], ["Al", 0.1081, 0.0767, 0.8512], ["O", 0.4569, 0.2579, 0.7186], ["O", 0.0018, 0.9077, 0.9584], ["O", 0.2286, 0.8502, 0.7527], ["O", 0.716, 0.3925, 0.6251], ["Al", 0.8654, 0.0312, 0.8501], ["Al", 0.1056, 0.6823, 0.9072], ["Al", 0.6862, 0.8281, 0.7505], ["O", 0.4294, 0.8513, 0.6764], ["O", 0.5244, 0.6469, 0.6766], ["O", 0.0751, 0.4927, 0.8069], ["O", 0.4387, 0.0378, 0.743], ["O", 0.7304, 0.9225, 0.6564], ["O", 0.2003, 0.6657, 0.5531], ["O", 0.6282, 0.7721, 0.9424], ["O", 0.8561, 0.0876, 0.9499], ["O", 0.2978, 0.0786, 0.9432], ["Al", 0.9546, 0.3827, 0.6841], ["Al", 0.5492, 0.1642, 0.9278], ["O", 0.7818, 0.3141, 0.9342], ["O", 0.2685, 0.5964, 0.8308], ["O", 0.8193, 0.531, 0.5811], ["Al", 0.0242, 0.8504, 0.8457], ["Al", 0.7905, 0.7991, 0.8324], ["Al", 0.325, 0.1786, 0.8209], ["O", 0.789, 0.9073, 0.7346], ["O", 0.4876, 0.1072, 0.5391], ["O", 0.7628, 0.9767, 0.5682], ["Al", 0.1567, 0.1747, 0.7425], ["O", 0.0707, 0.3535, 0.656], ["O", 0.999, 0.4602, 0.9118], ["Al", 0.8991, 0.9116, 0.7663], ["Al", 0.9413, 0.6376, 0.6545], ["O", 0.0864, 0.2711, 0.5576], ["O", 0.2896, 0.7847, 0.6147], ["Al", 0.3712, 0.0275, 0.9046], ["Al", 0.0258, 0.5072, 0.9616], ["Al", 0.1072, 0.5635, 0.7196], ["Al", 0.7114, 0.8382, 0.909], ["Al", 0.7863, 0.793, 0.6534], ["O", 0.2942, 0.8647, 0.5316], ["O", 0.8498, 0.1502, 0.7366], ["O", 0.8678, 0.2811, 0.6622], ["O", 0.9891, 0.133, 0.8395], ["O", 0.6485, 0.5863, 0.9842], ["O", 0.8687, 0.349, 0.7291], ["O", 0.0119, 0.5168, 0.5431], ["Al", 0.4807, 0.9596, 0.7033], ["Al", 0.3598, 0.6943, 0.8227], ["O", 0.7614, 0.9323, 0.8641], ["Al", 0.5502, 0.7822, 0.6649], ["O", 0.6875, 0.8532, 0.8026], ["O", 0.0318, 0.6532, 0.6952], ["O", 0.4534, 0.1667, 0.7981], ["O", 0.5063, 0.9511, 0.8163], ["O", 0.6136, 0.7118, 0.5397], ["Al", 0.8475, 0.6675, 0.5849], ["O", 0.3556, 0.9938, 0.6003], ["Al", 0.1741, 0.1744, 0.5638], ["O", 0.8086, 0.1446, 0.8734], ["Al", 0.6955, 0.5967, 0.7864], ["O", 0.7605, 0.5215, 0.9072], ["Al", 0.288, 0.8274, 0.6663], ["O", 0.6799, 0.311, 0.713], ["O", 0.1992, 0.2145, 0.6967], ["O", 0.5886, 0.8817, 0.7197], ["O", 0.5595, 0.0379, 0.6754], ["Al", 0.901, 0.2481, 0.7666], ["O", 0.3425, 0.052, 0.8518], ["Al", 0.5377, 0.0619, 0.7851], ["Al", 0.4963, 0.5432, 0.6441], ["O", 0.0818, 0.8102, 0.8927], ["Al", 0.965, 0.2611, 0.8553], ["O", 0.9304, 0.3427, 0.8047], ["Al", 0.1073, 0.9158, 0.9246], ["Al", 0.2714, 0.8907, 0.5803], ["Al", 0.3187, 0.3463, 0.5816], ["O", 0.0415, 0.3607, 0.9722], ["Al", 0.1391, 0.6186, 0.8148], ["O", 0.3385, 0.4117, 0.5346], ["Al", 0.4607, 0.4018, 0.9276], ["O", 0.7019, 0.6962, 0.7481], ["O", 0.6194, 0.1403, 0.9732], ["Al", 0.1904, 0.8583, 0.8028], ["O", 0.2429, 0.6716, 0.9165], ["Al", 0.8977, 0.965, 0.9321], ["O", 0.8794, 0.5218, 0.846], ["O", 0.7822, 0.2174, 0.7993], ["O", 0.6849, 0.1625, 0.5193], ["O", 0.075, 0.3468, 0.862], ["O", 0.6992, 0.3474, 0.8481], ["O", 0.3115, 0.8269, 0.8236], ["O", 0.7899, 0.8092, 0.5992], ["O", 0.5648, 0.6137, 0.905], ["Al", 0.633, 0.9386, 0.8396], ["O", 0.9761, 0.9215, 0.5544], ["O", 0.2951, 0.2277, 0.5558], ["O", 0.5333, 0.4247, 0.6634], ["O", 0.5949, 0.0315, 0.6021], ["Al", 0.0585, 0.0078, 0.5782], ["Al", 0.1698, 0.2548, 0.6506], ["O", 0.2175, 0.872, 0.951], ["O", 0.2003, 0.1513, 0.6186], ["Al", 0.5225, 0.7894, 0.5653], ["O", 0.6485, 0.5683, 0.8372], ["Al", 0.3921, 0.9259, 0.8415], ["O", 0.0331, 0.4539, 0.7277], ["O", 0.3634, 0.5776, 0.6332], ["O", 0.431, 0.751, 0.9442], ["O", 0.8786, 0.1592, 0.5368], ["Al", 0.5276, 0.7471, 0.9037], ["Al", 0.1641, 0.9389, 0.7174], ["O", 0.4566, 0.6942, 0.8577], ["O", 0.1843, 0.2679, 0.9185], ["Al", 0.647, 0.5476, 0.9345], ["O", 0.4464, 0.4596, 0.8798], ["O", 0.3183, 0.3217, 0.8353], ["Al", 0.7612, 0.0979, 0.7745], ["O", 0.0768, 0.6057, 0.8662], ["O", 0.7258, 0.5202, 0.6928], ["O", 0.1092, 0.7578, 0.8172], ["O", 0.3634, 0.8923, 0.8937], ["O", 0.8076, 0.6465, 0.6373], ["Al", 0.5778, 0.3632, 0.6144], ["Al", 0.6834, 0.9206, 0.6068], ["O", 0.2445, 0.4474, 0.8831], ["Al", 0.0611, 0.3304, 0.9213], ["Al", 0.1803, 0.1401, 0.9345], ["O", 0.2439, 0.3525, 0.6249], ["O", 0.1669, 0.5135, 0.9617], ["O", 0.1275, 0.0464, 0.7419], ["O", 0.5767, 0.5425, 0.6023], ["O", 0.442, 0.521, 0.8115], ["O", 0.9967, 0.1101, 0.6008], ["O", 0.593, 0.8519, 0.8788], ["Al", 0.6298, 0.1239, 0.6403], ["O", 0.1403, 0.8385, 0.682], ["O", 0.8553, 0.7289, 0.5386], ["Al", 0.7749, 0.6083, 0.861], ["Al", 0.6828, 0.9956, 0.7], ["O", 0.4954, 0.0552, 0.9121], ["Al", 0.748, 0.4218, 0.7297], ["O", 0.4821, 0.297, 0.5026], ["Al", 0.9715, 0.2145, 0.5699], ["O", 0.0073, 0.8721, 0.7394], ["O", 0.1666, 0.5486, 0.6079], ["O", 0.8755, 0.3522, 0.873], ["O", 0.5708, 0.244, 0.6434], ["O", 0.433, 0.6823, 0.5686], ["O", 0.737, 0.177, 0.6027], ["O", 0.7813, 0.7385, 0.8827], ["Al", 0.011, 0.4876, 0.8569], ["O", 0.6242, 0.22, 0.8913], ["O", 0.0327, 0.6529, 0.9516], ["O", 0.9124, 0.4965, 0.659], ["Al", 0.4802, 0.3924, 0.5427], ["Al", 0.7789, 0.5105, 0.6385], ["Al", 0.6756, 0.3422, 0.9005], ["Al", 0.313, 0.7937, 0.9269], ["O", 0.5841, 0.5615, 0.7519], ["O", 0.9136, 0.7777, 0.6687], ["Al", 0.7995, 0.2898, 0.617], ["Al", 0.3161, 0.5774, 0.6832], ["O", 0.6488, 0.0811, 0.8241], ["O", 0.9837, 0.6583, 0.6028], ["O", 0.5737, 0.825, 0.6128], ["Al", 0.262, 0.5301, 0.9239], ["O", 0.4695, 0.2714, 0.9458], ["O", 0.4432, 0.3803, 0.595], ["Al", 0.8593, 0.4298, 0.9202], ["Al", 0.1608, 0.4503, 0.6412], ["O", 0.3834, 0.5226, 0.7207], ["O", 0.9493, 0.9565, 0.8822], ["Al", 0.6448, 0.6276, 0.7068], ["Al", 0.344, 0.4595, 0.843], ["O", 0.53, 0.5071, 0.5228], ["Al", 0.3983, 0.1704, 0.7473], ["O", 0.6777, 0.7421, 0.6772]]}, "structure_after_r2scan": {"lattice_angstrom": [[13.113, 0.0, 0.0], [0.0, 13.113, 0.0], [0.0, 0.0, 33.486]], "sites_fractional": [["In", 0.9736, 0.9884, 0.5004], ["In", 0.2973, 0.2707, 0.4934], ["In", 0.9891, 0.4656, 0.4835], ["In", 0.2204, 0.7468, 0.5014], ["In", 0.4865, 0.9907, 0.4921], ["In", 0.7856, 0.2503, 0.4903], ["In", 0.5014, 0.5026, 0.4625], ["In", 0.7826, 0.7607, 0.4792], ["Sb", 0.1404, 0.362, 0.4424], ["Sb", 0.3649, 0.1133, 0.4402], ["Sb", 0.1078, 0.8695, 0.4467], ["Sb", 0.3554, 0.6429, 0.4411], ["Sb", 0.6379, 0.3593, 0.4369], ["Sb", 0.8894, 0.1198, 0.4384], ["Sb", 0.6226, 0.8726, 0.4432], ["Sb", 0.8841, 0.6126, 0.4356], ["In", 0.0048, 0.2519, 0.3911], ["In", 0.2371, 0.9871, 0.3935], ["In", 0.0017, 0.7507, 0.3907], ["In", 0.247, 0.5005, 0.3919], ["In", 0.4944, 0.2411, 0.3921], ["In", 0.7488, 0.0006, 0.3936], ["In", 0.4986, 0.7529, 0.3921], ["In", 0.7475, 0.4964, 0.3895], ["Sb", 0.125, 0.125, 0.3426], ["Sb", 0.375, 0.375, 0.3426], ["Sb", 0.125, 0.625, 0.3426], ["Sb", 0.375, 0.875, 0.3426], ["Sb", 0.625, 0.125, 0.3426], ["Sb", 0.875, 0.375, 0.3426], ["Sb", 0.625, 0.625, 0.3426], ["Sb", 0.875, 0.875, 0.3426], ["In", 0.0, 0.0, 0.2937], ["In", 0.25, 0.25, 0.2937], ["In", 0.0, 0.5, 0.2937], ["In", 0.25, 0.75, 0.2937], ["In", 0.5, 0.0, 0.2937], ["In", 0.75, 0.25, 0.2937], ["In", 0.5, 0.5, 0.2937], ["In", 0.75, 0.75, 0.2937], ["Sb", 0.125, 0.375, 0.2448], ["Sb", 0.375, 0.125, 0.2448], ["Sb", 0.125, 0.875, 0.2448], ["Sb", 0.375, 0.625, 0.2448], ["Sb", 0.625, 0.375, 0.2448], ["Sb", 0.875, 0.125, 0.2448], ["Sb", 0.625, 0.875, 0.2448], ["Sb", 0.875, 0.625, 0.2448], ["In", 0.0, 0.25, 0.1958], ["In", 0.25, 0.0, 0.1958], ["In", 0.0, 0.75, 0.1958], ["In", 0.25, 0.5, 0.1958], ["In", 0.5, 0.25, 0.1958], ["In", 0.75, 0.0, 0.1958], ["In", 0.5, 0.75, 0.1958], ["In", 0.75, 0.5, 0.1958], ["Sb", 0.125, 0.125, 0.1468], ["Sb", 0.375, 0.375, 0.1468], ["Sb", 0.125, 0.625, 0.1468], ["Sb", 0.375, 0.875, 0.1468], ["Sb", 0.625, 0.125, 0.1468], ["Sb", 0.875, 0.375, 0.1468], ["Sb", 0.625, 0.625, 0.1468], ["Sb", 0.875, 0.875, 0.1468], ["In", 0.9958, 0.0012, 0.0966], ["In", 0.2627, 0.2383, 0.1014], ["In", 0.0002, 0.5033, 0.0991], ["In", 0.2552, 0.7461, 0.0969], ["In", 0.5025, 0.9956, 0.0968], ["In", 0.7557, 0.2437, 0.0984], ["In", 0.4989, 0.5009, 0.0973], ["In", 0.7407, 0.7637, 0.0979], ["Sb", 0.135, 0.3678, 0.0587], ["Sb", 0.3744, 0.1179, 0.0471], ["Sb", 0.1252, 0.8724, 0.0487], ["Sb", 0.3839, 0.6281, 0.0448], ["Sb", 0.6341, 0.3766, 0.0512], ["Sb", 0.8648, 0.1174, 0.0453], ["Sb", 0.6204, 0.8785, 0.0423], ["Sb", 0.8862, 0.6504, 0.0529], ["In", 0.0208, 0.2364, 0.0107], ["In", 0.2276, 0.0107, 0.9978], ["In", 0.9957, 0.7681, 0.9933], ["In", 0.2563, 0.4827, 0.0072], ["In", 0.5148, 0.2422, 0.006], ["In", 0.7136, 0.0243, 0.9871], ["In", 0.531, 0.7236, 0.9906], ["In", 0.7589, 0.5208, 0.0118], ["Al", 0.8243, 0.8695, 0.5531], ["O", 0.3442, 0.4723, 0.9522], ["Al", 0.1856, 0.3089, 0.8655], ["Al", 0.5102, 0.5978, 0.5596], ["O", 0.114, 0.1264, 0.9821], ["O", 0.8308, 0.0183, 0.7955], ["Al", 0.7609, 0.2219, 0.6979], ["O", 0.9569, 0.2262, 0.9106], ["O", 0.8905, 0.8408, 0.8128], ["Al", 0.9942, 0.7894, 0.6964], ["O", 0.8354, 0.9032, 0.4985], ["O", 0.6236, 0.0553, 0.7488], ["O", 0.1679, 0.5131, 0.6852], ["Al", 0.0103, 0.391, 0.773], ["O", 0.1434, 0.63, 0.758], ["Al", 0.789, 0.4072, 0.825], ["O", 0.1736, 0.1765, 0.8452], ["Al", 0.4496, 0.0135, 0.5779], ["O", 0.2392, 0.9696, 0.6795], ["Al", 0.4997, 0.5638, 0.8562], ["Al", 0.8272, 0.1965, 0.9191], ["Al", 0.7358, 0.1034, 0.5568], ["O", 0.1039, 0.0395, 0.9026], ["Al", 0.2228, 0.0353, 0.6342], ["O", 0.5709, 0.3224, 0.5612], ["Al", 0.0583, 0.6038, 0.5734], ["O", 0.0872, 0.0582, 0.5406], ["O", 0.0249, 0.2569, 0.7589], ["Al", 0.8716, 0.4418, 0.5556], ["Al", 0.2438, 0.7189, 0.7453], ["O", 0.8568, 0.3915, 0.5061], ["O", 0.0921, 0.9501, 0.828], ["Al", 0.6789, 0.2008, 0.8436], ["Al", 0.4274, 0.5632, 0.7607], ["O", 0.3595, 0.6871, 0.7704], ["O", 0.7625, 0.9051, 0.9441], ["O", 0.2619, 0.7051, 0.6945], ["O", 0.734, 0.4683, 0.7785], ["O", 0.868, 0.4888, 0.9682], ["O", 0.1375, 0.9525, 0.6066], ["O", 0.7019, 0.1162, 0.6762], ["Al", 0.5437, 0.2153, 0.5312], ["O", 0.5764, 0.4204, 0.9304], ["O", 0.7667, 0.6714, 0.8121], ["O", 0.4684, 0.9049, 0.546], ["O", 0.8653, 0.3248, 0.5825], ["Al", 0.2692, 0.6511, 0.5957], ["Al", 0.5245, 0.3044, 0.6892], ["O", 0.2492, 0.1791, 0.7686], ["Al", 0.0842, 0.0754, 0.8501], ["O", 0.4293, 0.2509, 0.7159], ["O", 0.9817, 0.9059, 0.957], ["O", 0.2006, 0.8485, 0.7527], ["O", 0.6881, 0.3935, 0.624], ["Al", 0.8417, 0.0301, 0.8487], ["Al", 0.0849, 0.6814, 0.9053], ["Al", 0.6622, 0.8258, 0.7485], ["O", 0.3998, 0.8499, 0.677], ["O", 0.4991, 0.6458, 0.677], ["O", 0.051, 0.4904, 0.8056], ["O", 0.4139, 0.0349, 0.7426], ["O", 0.7045, 0.9213, 0.6543], ["O", 0.1705, 0.666, 0.552], ["O", 0.6072, 0.7719, 0.9411], ["O", 0.836, 0.0854, 0.9483], ["O", 0.2777, 0.0781, 0.9412], ["Al", 0.9264, 0.3823, 0.6831], ["Al", 0.5298, 0.1618, 0.9273], ["O", 0.7613, 0.3132, 0.9333], ["O", 0.2438, 0.596, 0.8298], ["O", 0.7916, 0.5308, 0.5781], ["Al", 0.9995, 0.8504, 0.8449], ["Al", 0.7672, 0.7979, 0.8305], ["Al", 0.3005, 0.1768, 0.8195], ["O", 0.7637, 0.9066, 0.7327], ["O", 0.466, 0.1054, 0.5394], ["O", 0.729, 0.9701, 0.5639], ["Al", 0.1296, 0.1726, 0.741], ["O", 0.0422, 0.356, 0.6542], ["O", 0.9789, 0.4581, 0.9105], ["Al", 0.8741, 0.9129, 0.7646], ["Al", 0.9127, 0.6364, 0.653], ["O", 0.0536, 0.2651, 0.5542], ["O", 0.2565, 0.7817, 0.6163], ["Al", 0.3515, 0.0265, 0.903], ["Al", 0.0063, 0.5065, 0.9601], ["Al", 0.0777, 0.5624, 0.7193], ["Al", 0.69, 0.8373, 0.9073], ["Al", 0.7587, 0.7912, 0.6519], ["O", 0.2604, 0.869, 0.5336], ["O", 0.823, 0.1483, 0.7355], ["O", 0.8392, 0.2806, 0.6605], ["O", 0.9654, 0.1318, 0.8384], ["O", 0.633, 0.5874, 0.9831], ["O", 0.8404, 0.3457, 0.7276], ["O", 0.9907, 0.5107, 0.5445], ["Al", 0.4537, 0.9582, 0.7027], ["Al", 0.3365, 0.6918, 0.8227], ["O", 0.7379, 0.9313, 0.8621], ["Al", 0.5239, 0.7835, 0.6671], ["O", 0.6638, 0.8516, 0.8006], ["O", 0.0036, 0.6512, 0.6937], ["O", 0.4288, 0.1656, 0.7966], ["O", 0.4835, 0.9496, 0.8151], ["O", 0.5767, 0.7046, 0.5445], ["Al", 0.8164, 0.6671, 0.5829], ["O", 0.328, 0.9929, 0.6014], ["Al", 0.1415, 0.1696, 0.5619], ["O", 0.7861, 0.1439, 0.8722], ["Al", 0.6714, 0.5955, 0.7857], ["O", 0.7398, 0.5213, 0.9059], ["Al", 0.2584, 0.8263, 0.6679], ["O", 0.6522, 0.3087, 0.7122], ["O", 0.1657, 0.2081, 0.6937], ["O", 0.562, 0.8761, 0.7171], ["O", 0.5332, 0.0358, 0.6745], ["Al", 0.8756, 0.2458, 0.7656], ["O", 0.3211, 0.0508, 0.8503], ["Al", 0.5131, 0.0606, 0.784], ["Al", 0.4659, 0.5405, 0.6465], ["O", 0.0605, 0.8095, 0.8914], ["Al", 0.9423, 0.2596, 0.8543], ["O", 0.9052, 0.3414, 0.8033], ["Al", 0.088, 0.914, 0.9236], ["Al", 0.2417, 0.8883, 0.5829], ["Al", 0.2882, 0.3359, 0.5788], ["O", 0.0219, 0.3598, 0.9709], ["Al", 0.1145, 0.6171, 0.814], ["O", 0.31, 0.4023, 0.5325], ["Al", 0.4412, 0.4002, 0.9273], ["O", 0.679, 0.6942, 0.7471], ["O", 0.6035, 0.1378, 0.9718], ["Al", 0.1665, 0.8569, 0.8031], ["O", 0.2223, 0.6704, 0.9149], ["Al", 0.8778, 0.9627, 0.9306], ["O", 0.8568, 0.521, 0.8446], ["O", 0.7571, 0.2169, 0.7981], ["O", 0.6602, 0.1591, 0.5169], ["O", 0.0526, 0.3447, 0.8604], ["O", 0.6767, 0.3464, 0.8476], ["O", 0.2883, 0.8249, 0.8228], ["O", 0.7611, 0.8056, 0.5976], ["O", 0.5424, 0.6121, 0.9049], ["Al", 0.6101, 0.9365, 0.8381], ["O", 0.9476, 0.9189, 0.5619], ["O", 0.2623, 0.2182, 0.5515], ["O", 0.5023, 0.4206, 0.6637], ["O", 0.5682, 0.0294, 0.6014], ["Al", 0.0252, 0.0064, 0.5853], ["Al", 0.1368, 0.2537, 0.6482], ["O", 0.198, 0.8709, 0.9497], ["O", 0.1725, 0.1508, 0.616], ["Al", 0.4893, 0.7844, 0.5678], ["O", 0.6256, 0.5682, 0.8366], ["Al", 0.3695, 0.9238, 0.8402], ["O", 0.0034, 0.4527, 0.7267], ["O", 0.3344, 0.5725, 0.6356], ["O", 0.4102, 0.7508, 0.9434], ["O", 0.8534, 0.1516, 0.537], ["Al", 0.5057, 0.7459, 0.9029], ["Al", 0.1299, 0.9356, 0.7183], ["O", 0.434, 0.6924, 0.8574], ["O", 0.1625, 0.2659, 0.9169], ["Al", 0.6275, 0.5471, 0.9337], ["O", 0.4261, 0.4561, 0.8792], ["O", 0.2957, 0.3193, 0.8339], ["Al", 0.7343, 0.0968, 0.7738], ["O", 0.0538, 0.6033, 0.8651], ["O", 0.6993, 0.5177, 0.6921], ["O", 0.0846, 0.7566, 0.8164], ["O", 0.343, 0.8913, 0.8924], ["O", 0.7792, 0.6438, 0.6354], ["Al", 0.5479, 0.3672, 0.6133], ["Al", 0.6534, 0.9164, 0.6052], ["O", 0.2232, 0.4452, 0.8821], ["Al", 0.0399, 0.3289, 0.9202], ["Al", 0.1596, 0.1386, 0.933], ["O", 0.2108, 0.3505, 0.6212], ["O", 0.1475, 0.5133, 0.961], ["O", 0.0979, 0.0454, 0.7423], ["O", 0.5373, 0.5269, 0.6023], ["O", 0.4185, 0.5213, 0.8116], ["O", 0.9687, 0.1155, 0.6047], ["O", 0.5711, 0.8498, 0.8773], ["Al", 0.6031, 0.1221, 0.6392], ["O", 0.1132, 0.8359, 0.6815], ["O", 0.8307, 0.7317, 0.5368], ["Al", 0.7533, 0.6077, 0.8596], ["Al", 0.6583, 0.995, 0.6982], ["O", 0.4755, 0.0538, 0.9109], ["Al", 0.7203, 0.4193, 0.7292], ["O", 0.4601, 0.2935, 0.5014], ["Al", 0.9403, 0.2128, 0.5708], ["O", 0.9815, 0.8743, 0.7367], ["O", 0.1463, 0.5556, 0.6082], ["O", 0.854, 0.352, 0.8718], ["O", 0.5469, 0.2435, 0.6418], ["O", 0.3948, 0.678, 0.5708], ["O", 0.7101, 0.1737, 0.6007], ["O", 0.7597, 0.7378, 0.8808], ["Al", 0.9883, 0.4854, 0.8556], ["O", 0.6028, 0.2188, 0.8904], ["O", 0.013, 0.6519, 0.9497], ["O", 0.8848, 0.4955, 0.6574], ["Al", 0.4511, 0.3869, 0.542], ["Al", 0.7524, 0.5086, 0.6382], ["Al", 0.6545, 0.341, 0.9], ["Al", 0.2927, 0.7924, 0.9255], ["O", 0.5588, 0.5612, 0.7516], ["O", 0.8864, 0.7762, 0.6668], ["Al", 0.7681, 0.2886, 0.616], ["Al", 0.2872, 0.5748, 0.6852], ["O", 0.6261, 0.0805, 0.8223], ["O", 0.9552, 0.6566, 0.6014], ["O", 0.5426, 0.8252, 0.6144], ["Al", 0.2414, 0.5289, 0.9226], ["O", 0.4525, 0.2703, 0.9458], ["O", 0.4122, 0.3632, 0.5934], ["Al", 0.8388, 0.4293, 0.919], ["Al", 0.1362, 0.4516, 0.6402], ["O", 0.3562, 0.519, 0.7218], ["O", 0.9259, 0.954, 0.8801], ["Al", 0.6198, 0.6259, 0.7064], ["Al", 0.3229, 0.4561, 0.8426], ["O", 0.4955, 0.5044, 0.5236], ["Al", 0.3727, 0.1669, 0.7464], ["O", 0.6529, 0.7397, 0.6766]]}, "definitions": "The barrier for holes is the channel's valence edge less the insulator's, and that for electrons is the insulator's conduction edge less the channel's. By our own rule, the glass's valence edge passes over one filled level for every 20 anions, which in oxides usually puts it 0.2 to 0.7 eV under the highest, and with nitrogen can put it further. Its conduction edge passes over up to as many empty levels that are spread over fewer than ten atoms.", "notes_on_the_results": {"caveats": ["The channel has next to no gap in this calculation, and any that the real one has would lower the barrier for electrons."]}, "run_times": ["r²SCAN and HSE06 on the channel's crystal in our DFT code (8 atoms): 59 s on 16 vCPUs (AMD EPYC).", "melt, quench and vibrations of the glass with PET-MAD, 6 runs (125 atoms): 1,840 to 2,189 s each on 4 vCPUs (Intel Xeon).", "r²SCAN relaxation of the glass in our DFT code, 6 runs (125 atoms): 111 to 282 s each on 16 vCPUs (AMD EPYC, Intel Xeon).", "levels of the glass in our DFT code, once with HSE06 and twice with dielectric-dependent PBE0, 6 runs (125 atoms): 141 to 354 s each on 16 vCPUs (AMD EPYC, Intel Xeon).", "melt and quench of the insulator on the channel with PET-MAD, 10 runs (315 atoms): 765 to 2,142 s each on 16 vCPUs (AMD EPYC, Intel Xeon).", "r²SCAN relaxation of the stack in our DFT code, 10 runs (315 atoms): 321 to 1,099 s each on 16 vCPUs (AMD EPYC, Intel Xeon)."]}